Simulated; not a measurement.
{"formula": "Ca4MgZn5", "space_group": "P4/mmm", "property": "electric field gradients and quadrupole couplings", "method": {"name": "r²SCAN", "program": "dft", "known_error": "In our tests on 74 crystals, 83 quadrupole couplings of various elements lay typically 10% from the measured ones, and within 25% four times in five, though small ones can be far off."}, "caution": "Some of these results are doubtful; see the notes after them.", "structure": {"cell": {"a": 3.574, "c": 17.96}, "sites": [["Ca", "2g", 0, 0, 0.1891], ["Ca", "2g", 0, 0, 0.396], ["Mg", "1a", 0, 0, 0], ["Zn", "1d", 0.5, 0.5, 0.5], ["Zn", "2h", 0.5, 0.5, 0.0788], ["Zn", "2h", 0.5, 0.5, 0.2925]], "relaxed_in": "r²SCAN", "starting_structure": "a calculated one from the Alexandria database"}, "values": {"sites": null}, "ground_state": {"method": "r²SCAN", "program": "dft", "energy_above_hull_meV_per_atom": 71, "magnetic_order": "none"}, "notes_on_the_results": {"notes": ["The gradients are for atoms at rest. Vzz is the tensor's principal value of largest size, in 10²¹ V/m², and η its asymmetry. C_Q is the size of eQVzz/h, for ⁶⁷Zn, which has spin 5/2 and Q = +122 mb (Stone, IAEA, INDC(NDS)-0833, 2021). A site's number counts its element's sites in the structure's order. None is given as a value, since a gradient at Zn didn't settle.", "The gradient at Zn1 didn't settle, since its Vzz of about −0.23 changes by 0.08 on a coarser mesh of k-points.", "At Zn2, Vzz = −2.37 along c (towards a neighbouring Zn) and η = 0, so ⁶⁷Zn has C_Q = 6.99 MHz and its highest NQR line at 2.10 MHz.", "At Zn3, Vzz = +0.55 along c and η = 0, so ⁶⁷Zn has C_Q = 1.64 MHz and its highest NQR line at 0.491 MHz. A coarser mesh of k-points changes it by 8%.", "Vzz at other sites: Ca1 −0.73, Ca2 −0.42, Mg −0.12.", "At another element's site that isn't called unsure, a coarser mesh of k-points may change the gradient by up to a quarter, or by 0.04 × 10²¹ V/m² where it is small."]}, "run_times": {"this_property": ["r²SCAN single point with electric field gradients (10 atoms, 1,734 k-points): 13 s on 16 vCPUs (AMD EPYC).", "r²SCAN single point with electric field gradients (10 atoms, 800 k-points): 22 s on 4 vCPUs (AMD EPYC).", "Together these used 4.9 vCPU-minutes."]}}